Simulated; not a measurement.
{"title": "Selective deposition: a molecule's loss from a full layer of Si(nPr)Cl₃ [trichloro(propyl)silane] on bare Cu(111), by H₂ [hydrogen]", "notation": "A star marks what is bound to the surface. Where an atom or a bond is called the face's, it may be the layer's.", "scope": "Only a few sorts of loss were searched, and “the by-product” is whatever leaves the layer. The co-reactant has to react within the layer. Any that splits elsewhere on the metal and diffuses in is left out. No other isomer of what leaves was searched.", "series": [{"series": "Selective deposition: a molecule's loss from a layer of Si(nPr)Cl₃ [trichloro(propyl)silane] on each surface, by H₂ [hydrogen]", "what_changes": "the surface"}, {"series": "Selective deposition: a molecule's loss from a layer of each inhibitor on bare Cu(111), by H₂ [hydrogen]", "what_changes": "the inhibitor"}, {"series": "Selective deposition: a molecule's loss from a layer of Si(nPr)Cl₃ [trichloro(propyl)silane] on bare Cu(111), by each co-reactant", "what_changes": "the co-reactant"}], "method": {"slab": "The slab was cut from the bulk crystal, with 4 atomic layers. The lowest 2 are held at the bulk's places. Its pattern was then repeated in a wider cell. It carries a layer of SiC₃H₇Cl₂ and Cl from Si(nPr)Cl₃, held by Si–Cu bonds (Si(nPr)Cl₃ → SiC₃H₇Cl₂* + Cl*), with 3 in the cell, or 2.0 per nm². Learned potentials proposed that packing, and it's full by our own criterion. For each sort of loss up to three molecules were tried, from the half that the potential finds better held (or the nearest pairs, for a disulfide), and the easiest is given. A weaker one may go sooner, and the last ones later. For this record DFT relaxed all but the 54 held atoms of the slab's 150 (Cu₁₀₈Si₃C₉H₂₁Cl₉), in a periodic cell of 13.08 by 13.08 Å at 120° (1.48 nm²) that is 27.5 Å high.", "dft": "Plane-wave PAW DFT, with a cutoff of 510 eV (around which the plane waves fade out), a 2×2 mesh of k-points shifted from Γ by 0.5 and 0.5 of a step, Gaussian smearing of 0.2 eV and a dipole correction. Each gas is one molecule in a box, at the same cutoff. Structures were converged on r²SCAN+rVV10's own forces, to 0.03 eV/Å unless a doubt says otherwise, by our optimiser, in which a learned potential only chooses the next point. Each energy is then a single point with a search for lower electronic states, magnetic ones included. The values in optB88-vdW, rev-vdW-DF2 and RPBE are such single points on r²SCAN+rVV10's structures, and not those methods' own minima or saddles. RPBE has no dispersion term, so can put a state that dispersion binds, as it does a large adsorbed molecule, far too high.", "search_for_poses": "The bound state is the lowest unreacted one that the searches for reactions met, so only places near the reacting sites were tried.", "search_for_reactions": "The sorts of reaction were chosen by rule, from the molecule's groups and the face's sites. Each was searched with the potential PET-MAD (PET-MAD-S 1.6, learned from r²SCAN without spin), with D3(BJ) added, from many docked starts at a few sites of each kind, by climbing from half-made bonds and by driving them. DFT followed the likeliest paths of the likeliest sorts, going by their tops and by how firmly their products are held. A product is its own path's, and a lower one may lie at another site. A saddle has a negative curvature in DFT, and was followed down on both sides. No barrier was searched for between the gas, the bound state and a path's own start. A lower path, or another reaction altogether, may exist.", "warnings": "The optimiser's points go through the program's interface for dynamics, which can warn of a trajectory's energy whenever the search jumps to an unrelated structure. A real change of electronic state at a given structure shows against its single point, and is then listed as a doubt.", "states": "All of these are r²SCAN+rVV10's, unless a key names another method. An atom's number is its place in the cell, and a bonded neighbour is any atom within about 1.3 times the sum of the covalent radii, which at a saddle can be a mere contact. Energies count from the surface before the step, with any arriving gas far away. An imaginary wavenumber is from DFT's curvature along a direction that the optimiser's model gave, so its size is a lower limit. Where a molecule has no bound empty level, its LUMO is a state of its box. The dipole is the whole cell's, and is positive where its positive end is on top. Lists of vibrations hold the other atoms still, and so can give a smaller imaginary one. Positions are those of the molecule and the atoms that hold it, with the vacuum along +z."}, "known_errors": ["This method's transition states missed our check against measurements: r²SCAN+rVV10 put 18 of 19, mostly of small molecules on silicon and metals, lower against the gas than experiments do, and was off by 0.38 eV on average (76% of their mean size, or 3.7 decades in a rate at 250 °C), and rev-vdW-DF2 by 0.30 eV (59%). A second check judged r²SCAN+rVV10's mean errors by pass marks that we fixed beforehand. Its measurements are mostly of small molecules, and its desorptions mostly of weakly bound ones, near 200 K. The 55 free-energy barriers to desorption from metals were 22% off, mostly too high, which passes, but is no better than guessing one value for all (rev-vdW-DF2 was 30% off, mostly too low, and misses). Without Au and Ag r²SCAN+rVV10's error is 32%, which would miss. The 31 on bare oxides and graphite were 18% off, which passes (rev-vdW-DF2 was 29% off, and misses). The 20 prefactors of desorption were 1.5 decades off, mostly too high, which only just passes, but is no better than guessing one value for all. The 16 free-energy barriers to a first reaction on metals were 26% off, mostly too low, which misses (rev-vdW-DF2 was 26% off, mostly too low, and misses). The 14 free-energy barriers to a layer's decomposition on metals were 51% off, mostly too high, which misses, and is no better than guessing one value for all (rev-vdW-DF2 was 50% off, and misses). The worst was four times too high, in a perfect layer that left its fragments no free site, and 3 more layers gave no value. The 10 chances that a precursor reacts at a collision were 4.2 decades off, too high in 8, which misses, and is no better than guessing one value for all (rev-vdW-DF2 was 4.0 decades off, too high in 8, and misses). About half of those references are our estimates from the dose that saturates a face, whereas the calculation is for its best site. The 12 chances that H₂ or CH₄ reacts at a collision with a metal were 1.6 decades off, too high in 12, which passes (rev-vdW-DF2 was 1.0 decades off, too high in 10, and passes). The 43 full layers' densities were 27% off, which misses. On metals the outcome was right for 42 of 43 molecules that react on heating, and 18 of 27 that leave whole, which misses. Another 5 of its slowest cases hadn't ended. No rate was checked for a precursor of Mo, Ru or Hf, on a native oxide, or for any precursor on a layer.", "Outside the rates, energies are electronic ones, extrapolated to no smearing, with no zero-point, thermal or entropy terms and no spin–orbit coupling. They hold for this slab and coverage, and the slab's size wasn't varied for this case.", "The layer is one small, perfect patch, and its neighbours' rearranging adds noise to every energy. A molecule beside a gap, a step or an earlier loss may go much sooner. One that has made further bonds to the face or to its neighbours, which this layer leaves out, may go much later.", "These are calculated steps on ideal slabs, and no forecast of whether or where a film grows, even where the methods agree. A rule that we built on such steps called 22 of 50 published cases of selective deposition rightly (44%), where always saying “no selectivity” gets 25."], "reactions": [{"sort": "the group's replacement by the co-reactant", "equation": "C₃H₇Cl₂Si* + H₂ → C₃H₈Cl₂Si + H*", "reacting_bonds": {"where_the_path's_search_began": "at a Cu atom bonded to nine Cu, for the first molecule that was tried", "bonds_to_form": ["H152–Si137"], "bonds_to_break": ["H151–H152"], "pairs_that_the_search_drew_together": ["H151–Cu86"], "bonds_free_to_break_or_stay": ["Si137–Cu82", "Si137–Cu84", "Si137–Cu104", "Cl148–Cu104", "Cl149–Cu82"]}, "outcome": "Three saddles were found on the path.", "values": [{"quantity": "energy of the highest saddle, from the reactants apart", "eV": {"optB88-vdW": 0.77, "rev-vdW-DF2": 0.68, "RPBE": 0.96}}, {"quantity": "largest rise to a saddle on the path itself, between the two states that give it in r²SCAN+rVV10", "definition": "The energy of saddle 3 less that of intermediate 2. It's the path's largest rise from a minimum to a later saddle.", "eV": {"r²SCAN+rVV10": 0.61, "optB88-vdW": 0.43, "rev-vdW-DF2": 0.49, "RPBE": 0.31}, "agreement": "The slab's 3 methods with dispersion span 0.18 eV, or 30% of r²SCAN+rVV10's value."}, {"quantity": "reaction energy with all the products on the surface, from the reactants apart", "eV": {"r²SCAN+rVV10": 0.06, "optB88-vdW": 0.02, "rev-vdW-DF2": 0.1, "RPBE": -0.12}, "agreement": "The slab's 3 methods with dispersion agree on the sign, and span 0.08 eV, about a value near zero. RPBE, without dispersion, has the opposite sign to r²SCAN+rVV10."}, {"quantity": "reaction energy with the by-product in the gas, from the reactants apart", "eV": {"r²SCAN+rVV10": 0.99, "optB88-vdW": 1.02, "rev-vdW-DF2": 0.86, "RPBE": -0.74}, "agreement": "The slab's 3 methods with dispersion agree on the sign, and span 0.16 eV, or 16% of r²SCAN+rVV10's value. RPBE, without dispersion, has the opposite sign to r²SCAN+rVV10."}, {"quantity": "desorption energy of the by-product, which includes the surface's relaxation afterwards, with no barrier searched for"}], "states": [{"state": "the path's start", "is": "a minimum", "energy_eV": 0.19, "lengths_Å": {"H152–Si137": 3.26, "H151–H152": 0.78, "H151–Cu86": 3.28, "Si137–Cu82": 2.53, "Si137–Cu84": 2.34, "Si137–Cu104": 2.82, "Cl148–Cu104": 2.63, "Cl149–Cu82": 2.7}, "other_bonds_since_the_reactants": "Cu87–H151 and Cu87–H152 formed"}, {"state": "saddle 1", "is": "a saddle", "lengths_Å": {"H152–Si137": 3.04, "H151–H152": 0.94, "H151–Cu86": 1.87, "Si137–Cu82": 2.56, "Si137–Cu84": 2.34, "Si137–Cu104": 2.76, "Cl148–Cu104": 2.65, "Cl149–Cu82": 2.67}, "angles_deg": {"H151–H152–Si137": 162, "Cu82–Si137–H152": 101, "Cu84–Si137–H152": 45, "Cu104–Si137–H152": 96}, "imaginary_wavenumber_per_cm": 408, "bonded_neighbours_Å": {"Cu82": "9 Cu at 2.47 to 2.55, Cl149 2.67", "Cu84": "Si137 2.34, 9 Cu at 2.47 to 2.58", "Cu86": "H152 1.84, 9 Cu at 2.45 to 2.58", "Cu104": "9 Cu at 2.49 to 2.57, Cl148 2.65", "Si137": "C140 1.88, Cl148 2.13, Cl149 2.15, Cu84 2.34", "Cl148": "Si137 2.13, Cu104 2.65", "Cl149": "Si137 2.15, Cu82 2.67", "H151": "H152 0.94, Cu87 1.77", "H152": "H151 0.94, Cu87 1.77, Cu86 1.84"}, "bader_charges_e": {"Cu82": 0.06, "Cu84": -0.09, "Cu86": 0.11, "Cu104": 0.09, "Si137": 1.96, "Cl148": -0.74, "Cl149": -0.73, "H151": -0.07, "H152": -0.06}, "work_function_eV": 4.52, "dipole_e_Å": 0.35, "other_bonds_since_the_reactants": "Cu87–H151 and Cu87–H152 formed"}, {"state": "intermediate 1", "is": "a minimum", "energy_eV": -0.11, "lengths_Å": {"H152–Si137": 2.77, "H151–H152": 1.95, "H151–Cu86": 1.88, "Si137–Cu82": 2.51, "Si137–Cu84": 2.36, "Si137–Cu104": 2.74, "Cl148–Cu104": 2.66, "Cl149–Cu82": 2.71}, "bonded_neighbours_Å": {"Cu82": "9 Cu at 2.44 to 2.54, Si137 2.51", "Cu84": "H152 1.60, Si137 2.36, 9 Cu at 2.44 to 2.61", "Cu86": "H152 1.77, 9 Cu at 2.42 to 2.59", "Cu104": "9 Cu at 2.47 to 2.57, Cl148 2.66", "Si137": "C140 1.88, Cl148 2.13, Cl149 2.15, Cu84 2.36, Cu82 2.51", "Cl148": "Si137 2.13, Cu104 2.66", "Cl149": "Si137 2.15", "H151": "Cu91 1.60, Cu87 1.72", "H152": "Cu84 1.60, Cu87 1.76, Cu86 1.77"}, "bader_charges_e": {"Cu82": 0.04, "Cu84": 0.0, "Cu86": 0.2, "Cu104": 0.09, "Si137": 1.97, "Cl148": -0.74, "Cl149": -0.73, "H151": -0.26, "H152": -0.26}, "work_function_eV": 4.57, "dipole_e_Å": 0.31, "other_bonds_since_the_reactants": "Cu84–H152, Cu86–H152, Cu87–H151, Cu87–H152 and Cu91–H151 formed"}, {"state": "saddle 2", "is": "a saddle", "energy_eV": -0.06, "lengths_Å": {"H152–Si137": 2.66, "H151–H152": 2.09, "H151–Cu86": 1.83, "Si137–Cu82": 2.55, "Si137–Cu84": 2.37, "Si137–Cu104": 2.65, "Cl148–Cu104": 2.71, "Cl149–Cu82": 2.66}, "angles_deg": {"H151–H152–Si137": 148, "Cu82–Si137–H152": 86, "Cu84–Si137–H152": 36, "Cu104–Si137–H152": 93}, "imaginary_wavenumber_per_cm": 398, "bonded_neighbours_Å": {"Cu82": "9 Cu at 2.46 to 2.55, Cl149 2.66", "Cu84": "H152 1.59, Si137 2.37, 9 Cu at 2.46 to 2.60", "Cu86": "H152 1.64, H151 1.83, 9 Cu at 2.43 to 2.60", "Cu104": "9 Cu at 2.46 to 2.55, Si137 2.65", "Si137": "C140 1.88, Cl148 2.13, Cl149 2.16, Cu84 2.37, Cu104 2.65", "Cl148": "Si137 2.13", "Cl149": "Si137 2.16, Cu82 2.66", "H151": "Cu91 1.62, Cu87 1.71, Cu86 1.83", "H152": "Cu84 1.59, Cu86 1.64"}, "bader_charges_e": {"Cu82": 0.06, "Cu84": 0.0, "Cu86": 0.2, "Cu104": 0.07, "Si137": 1.97, "Cl148": -0.74, "Cl149": -0.73, "H151": -0.27, "H152": -0.24}, "work_function_eV": 4.57, "dipole_e_Å": 0.31, "other_bonds_since_the_reactants": "Cu87–H151 and Cu91–H151 formed"}, {"state": "intermediate 2", "is": "a minimum", "energy_eV": -0.27, "lengths_Å": {"H152–Si137": 2.67, "H151–H152": 2.56, "H151–Cu86": 1.74, "Si137–Cu82": 2.65, "Si137–Cu84": 2.36, "Si137–Cu104": 2.59, "Cl148–Cu104": 2.83, "Cl149–Cu82": 2.57}, "bonded_neighbours_Å": {"Cu82": "9 Cu at 2.49 to 2.57, Cl149 2.57", "Cu84": "H152 1.67, Si137 2.36, 9 Cu at 2.45 to 2.61", "Cu86": "H152 1.67, H151 1.74, 9 Cu at 2.47 to 2.60", "Cu104": "9 Cu at 2.45 to 2.54, Si137 2.59", "Si137": "C140 1.88, Cl148 2.11, Cl149 2.16, Cu84 2.36, Cu104 2.59", "Cl148": "Si137 2.11", "Cl149": "Si137 2.16, Cu82 2.57", "H151": "Cu91 1.69, Cu87 1.69, Cu86 1.74", "H152": "Cu86 1.67, Cu84 1.67, Cu83 1.72"}, "bader_charges_e": {"Cu82": 0.09, "Cu84": 0.02, "Cu86": 0.2, "Cu104": 0.05, "Si137": 1.98, "Cl148": -0.75, "Cl149": -0.73, "H151": -0.29, "H152": -0.28}, "work_function_eV": 4.57, "dipole_e_Å": 0.31, "other_bonds_since_the_reactants": "Cu83–H152, Cu84–H152, Cu86–H152, Cu87–H151 and Cu91–H151 formed"}, {"state": "saddle 3", "is": "a saddle", "energy_eV": 0.34, "lengths_Å": {"H152–Si137": 1.65, "H151–H152": 2.7, "H151–Cu86": 1.74, "Si137–Cu82": 3.12, "Si137–Cu84": 2.53, "Si137–Cu104": 3.22, "Cl148–Cu104": 2.77, "Cl149–Cu82": 2.71}, "angles_deg": {"H151–H152–Si137": 132, "Cu82–Si137–H152": 71, "Cu84–Si137–H152": 38, "Cu104–Si137–H152": 87}, "imaginary_wavenumber_per_cm": 208, "bonded_neighbours_Å": {"Cu82": "9 Cu at 2.47 to 2.57", "Cu84": "H152 1.59, 9 Cu at 2.49 to 2.59, Si137 2.53", "Cu86": "H151 1.74, 9 Cu at 2.47 to 2.56", "Cu104": "9 Cu at 2.49 to 2.57", "Si137": "H152 1.65, C140 1.86, Cl149 2.09, Cl148 2.09, Cu84 2.53", "Cl148": "Si137 2.09", "Cl149": "Si137 2.09", "H151": "Cu87 1.69, Cu91 1.72, Cu86 1.74", "H152": "Cu84 1.59, Si137 1.65"}, "bader_charges_e": {"Cu82": 0.05, "Cu84": 0.0, "Cu86": 0.13, "Cu104": 0.05, "Si137": 2.65, "Cl148": -0.75, "Cl149": -0.76, "H151": -0.3, "H152": -0.56}, "work_function_eV": 4.38, "dipole_e_Å": 0.46, "other_bonds_since_the_reactants": "Cu87–H151 and Cu91–H151 formed"}, {"state": "the path's end", "is": "a minimum", "energy_eV": 0.06, "lengths_Å": {"H152–Si137": 1.51, "H151–H152": 3.03, "H151–Cu86": 1.73, "Si137–Cu82": 3.61, "Si137–Cu84": 3.22, "Si137–Cu104": 3.79, "Cl148–Cu104": 3.23, "Cl149–Cu82": 3.14}, "bonded_neighbours_Å": {"Cu82": "9 Cu at 2.47 to 2.54", "Cu84": "H152 1.85, 9 Cu at 2.49 to 2.55", "Cu86": "H151 1.73, 9 Cu at 2.47 to 2.56", "Cu104": "9 Cu at 2.47 to 2.54", "Si137": "H152 1.51, C140 1.85, Cl148 2.05, Cl149 2.05", "Cl148": "Si137 2.05", "Cl149": "Si137 2.05", "H151": "Cu87 1.69, Cu86 1.73, Cu91 1.76", "H152": "Si137 1.51, Cu84 1.85"}, "bader_charges_e": {"Cu82": 0.01, "Cu84": 0.04, "Cu86": 0.12, "Cu104": 0.01, "Si137": 2.88, "Cl148": -0.78, "Cl149": -0.78, "H151": -0.3, "H152": -0.67}, "work_function_eV": 4.33, "other_bonds_since_the_reactants": "Cu84–H152, Cu87–H151 and Cu91–H151 formed"}, {"state": "the surface after the step", "is": "a minimum", "lengths_Å": {"H151–Cu86": 1.72}, "bonded_neighbours_Å": {"Cu82": "9 Cu at 2.47 to 2.52", "Cu84": "9 Cu at 2.48 to 2.54", "Cu86": "H151 1.72, 9 Cu at 2.46 to 2.57", "Cu104": "9 Cu at 2.47 to 2.51", "H151": "Cu87 1.68, Cu86 1.72, Cu91 1.76"}, "bader_charges_e": {"Cu82": -0.03, "Cu84": -0.01, "Cu86": 0.12, "Cu104": -0.03, "H151": -0.29}, "work_function_eV": 4.65, "dipole_e_Å": 0.25, "other_bonds_since_the_reactants": "Cu87–H151 and Cu91–H151 formed"}, {"state": "the leaving gas", "is": "a molecule of SiC₃H₈Cl₂", "lengths_Å": {"H152–Si137": 1.48}, "bonded_neighbours_Å": {"Si137": "H152 1.48, C140 1.85, Cl149 2.05, Cl148 2.05", "Cl148": "Si137 2.05", "Cl149": "Si137 2.05", "H152": "Si137 1.48"}, "bader_charges_e": {"Si137": 2.92, "Cl148": -0.79, "Cl149": -0.79, "H152": -0.68}, "homo_lumo_gap_eV": {"r²SCAN+rVV10": 7.26}}], "vibrations_at_its_top": {"method": "r²SCAN+rVV10, harmonic, with imaginary wavenumbers written as negative", "moving_atoms": "C3H9Cl2Si", "zero_point_energy_less_the_reactants_eV": 0.01, "wavenumbers_per_cm": [3097, 3087, 3056, 3034, 3019, 3012, 2989, 1923, 1496, 1488, 1477, 1427, 1397, 1350, 1321, 1228, 1200, 1091, 1075, 1042, 1003, 910, 801, 793, 701, 686, 437, 416, 364, 360, 323, 270, 262, 250, 161, 150, 137, 110, 104, 81, 69, 57, 54, 49, -410]}, "positions_Å": {"saddle 1": "Cu82 -1.47 5.02 12.17; Cu84 0.68 3.82 12.18; Cu86 0.74 1.24 12.09; Cu87 2.89 2.49 12.12; Cu104 0.73 6.30 12.20; Si137 -0.03 4.62 14.26; C138 2.21 2.35 17.09; C139 1.94 3.37 16.00; C140 0.46 3.44 15.64; H141 1.93 1.34 16.77; H142 1.64 2.58 18.00; H143 3.27 2.33 17.36; H144 2.28 4.36 16.32; H145 2.55 3.13 15.12; H146 -0.12 3.76 16.51; H147 0.08 2.45 15.36; Cl148 0.86 6.47 14.85; Cl149 -2.09 5.00 14.77; H151 2.13 1.46 13.34; H152 1.63 2.26 13.34", "the surface after the step": "Cu82 -1.46 5.03 12.12; Cu84 0.70 3.80 12.11; Cu86 0.75 1.28 12.13; Cu87 2.88 2.50 12.13; Cu91 2.89 0.03 12.12; Cu104 0.72 6.28 12.12; H151 2.17 1.31 13.09"}}], "notes_on_the_results": {"doubts": ["No bound state of the whole molecule was found."]}, "run_times": ["r²SCAN+rVV10 relaxation, with the learned potential PET-MAD choosing the steps, 6 runs (138 to 152 atoms): 150 to 1,006 s each on 16 vCPUs (AMD EPYC, Intel Xeon).", "r²SCAN+rVV10 single point, with a search for lower electronic states, 13 runs (138 to 152 atoms): 900 to 3,043 s each on 16 vCPUs (AMD EPYC, Intel Xeon).", "r²SCAN+rVV10 relaxation of a molecule in the DFT code, with the learned potential PET-MAD choosing the steps, 2 runs (2 to 14 atoms): 15 to 41 s each on 8 vCPUs (AMD EPYC, Intel Xeon).", "r²SCAN+rVV10 single point of a molecule in the DFT code, with a search for lower electronic states, 2 runs (2 to 14 atoms): 15 to 30 s each on 8 vCPUs (AMD EPYC).", "search for the step's paths with the learned potential PET-MAD and D3(BJ) (152 atoms): 6,996 s on 32 vCPUs (AMD EPYC).", "r²SCAN+rVV10 search for saddles and their ends in the DFT code, with the learned potential PET-MAD choosing the steps (152 atoms): 17,316 s on 16 vCPUs (Intel Xeon).", "anneals by molecular dynamics, and relaxations with a learned potential, and not DFT (138 atoms): 86 s on one shared H100.", "rev-vdW-DF2 single point of a molecule in the DFT code, with a search for lower electronic states, 2 runs (2 to 14 atoms): 9 to 26 s each on 8 vCPUs (AMD EPYC).", "optB88-vdW single point of a molecule in the DFT code, with a search for lower electronic states, 2 runs (2 to 14 atoms): 10 to 26 s each on 8 vCPUs (AMD EPYC).", "RPBE single point of a molecule in the DFT code, with a search for lower electronic states, 2 runs (2 to 14 atoms): 5 to 15 s each on 8 vCPUs (AMD EPYC).", "rev-vdW-DF2 single point, with a search for lower electronic states (150 atoms): 793 s on 16 vCPUs (Intel Xeon).", "optB88-vdW single point, with a search for lower electronic states (150 atoms): 598 s on 16 vCPUs (AMD EPYC).", "RPBE single point, with a search for lower electronic states (150 atoms): 523 s on 16 vCPUs (AMD EPYC).", "rev-vdW-DF2 single points on 8 structures in the DFT code, with a search for lower electronic states (152 atoms): 5,897 s on 16 vCPUs (AMD EPYC).", "optB88-vdW single points on 8 structures in the DFT code, with a search for lower electronic states (152 atoms): 8,315 s on 16 vCPUs (Intel Xeon).", "RPBE single points on 8 structures in the DFT code, with a search for lower electronic states (152 atoms): 4,857 s on 16 vCPUs (AMD EPYC).", "r²SCAN+rVV10 force constants by finite differences in the DFT code, 6 runs (138 to 152 atoms): 318 to 11,569 s each on 16 vCPUs (AMD EPYC, Intel Xeon).", "r²SCAN+rVV10 force constants by finite differences in the DFT code, 2 runs (2 to 14 atoms): 29 to 1,463 s each on 8 vCPUs (AMD EPYC, Intel Xeon)."]}